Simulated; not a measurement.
{"formula": "AgIn6Ga3", "space_group": "P2_1/c", "property": "plasma frequency and Fermi velocity", "method": {"name": "r²SCAN", "program": "The DFT code and BoltzTraP2 26.3.1", "known_error": "In our tests on 28 metals, its plasma frequencies missed the measured ones by 13% in the median and were mostly too high, most of all in the magnets Fe and FeSn, at 1.7 and 2.6 times the measured."}, "notes": ["BoltzTraP2 interpolated the bands from 14418 irreducible k-points. The sums over the Fermi surface are at 300 K, without spin–orbit coupling. The plasma frequency is Drude's, unscreened. All electrons are taken to have one mean free path λ, which isn't calculated. Correlations that make electrons heavier are left out."], "caution": "The crystal's structure or ground state is in some doubt; see the notes after the results.", "structure": {"cell": {"a": 7.463, "b": 6.639, "c": 11.939, "beta": 127.63}, "sites": [["Ag", "2a", 0, 0, 0], ["In", "4e", 0.0737, 0.1237, 0.2518], ["In", "4e", 0.225, 0.117, 0.5849], ["In", "4e", 0.4328, 0.6154, 0.5809], ["Ga", "2d", 0.5, 0, 0.5], ["Ga", "4e", 0.2898, 0.7538, 0.7539]], "relaxed_in": "r²SCAN", "starting_structure": "a calculated one from the Alexandria database"}, "values": {"plasma_frequency_eV": 5.29, "rms_fermi_velocity_1e5_m_per_s": 8.07, "resistivity_times_mean_free_path_1e-16_ohm_m2": 15.0, "lowest_plasma_frequency_eV": 5.08, "highest_plasma_frequency_eV": 5.48, "resistivity_times_mean_free_path_along_best_axis_1e-16_ohm_m2": 14.4, "resistivity_times_mean_free_path_along_worst_axis_1e-16_ohm_m2": 15.7}, "ground_state": {"method": "r²SCAN", "program": "dft", "energy_above_hull_meV_per_atom": 59, "magnetic_order": "none"}, "notes_on_the_results": {"notes": ["The plasma frequency is 5.48 eV along b, 5.30 at 15° from the normal to the ab plane and 5.08 at 15° from a, with a root mean square of 5.29. On their own k-mesh, these sums have 0.39 states per eV and atom at the Fermi level.", "The resistivity times λ is 14.4 × 10⁻¹⁶ Ω m² along b, 15.1 at 17° from c and 15.7 at 17° from the normal to the bc plane, with a harmonic mean of 15.0.", "The remaining notes are on the crystal's structure and ground state.", "The crystal's relaxation moved far from the starting structure."]}, "run_times": {"this_property": ["r²SCAN single point with band energies, 30 runs (20 atoms, 96 k-points): from 32 s (bands at 53 k-points) to 4.4 min (bands at 1,234 k-points) on 16 vCPUs (Intel Xeon), summing to 82 min.", "BoltzTraP2, band interpolation and Boltzmann transport, 5 runs (20 atoms): from 4 s (9 bands, 53 irreducible k-points) to 46 s (10 bands, 2,468 irreducible k-points) on 4 vCPUs (AMD EPYC), summing to 70 s.", "BoltzTraP2, band interpolation and Boltzmann transport, 2 runs (20 atoms, 10 bands): 2.0 min (6,902 irreducible k-points) and 11 min (14,418 irreducible k-points) on 32 vCPUs (Intel Xeon).", "Together these used 29 vCPU-hours."]}}